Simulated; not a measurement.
{"formula": "NaPH2Se2", "space_group": "C2/m", "property": "orbital make-up of the electronic states", "method": {"name": "r²SCAN+rVV10, with Löwdin's projections of the states", "program": "our DFT code", "known_error": "In our tests on 61 crystals, our DFT code and VASP agreed within 0.05 eV on a centre and 1 point on a share nine times in ten, but another choice of orbitals often changes a share by 10 to 60% of itself, and typically moves a centre by 0.1 eV, or by 0.3 for an early metal's d and 0.7 for a metal's p."}, "notes": ["Our DFT code projects the states on free atoms' orbitals, made orthogonal by Löwdin's method, and our own script averages over energy, so counts and shares are approximate.", "A shell's centre is the mean energy of the middle 80% of its filled states, over all its element's atoms, and its marks are the means around their 10% and 90% points. Its count includes its share of the bonds, so a formally empty shell has one too.", "Energies are from the valence-band top, and states are counted down to −12 eV, or −17 for P 3p and Se 4p. A shell may have gaps between its marks, so its centre is a mean and needn't be a level. Weight in a distant band can pull a mark far out, and the centre too.", "The shares of the highest filled and the lowest empty state are means over any states that are degenerate with them. Those within 0.3 eV can differ, since a flatter band nearby can outweigh that state.", "The rest of the states lies in shells that aren't named, such as most elements' outer s, or in no orbital, as between the atoms. Most metals' empty p shells aren't projected on, so their neighbours' counts and shares take in part of that weight.", "These states are calculated without spin–orbit coupling, which would split Se 4p.", "The remaining notes are on the crystal's structure and ground state.", "The gap in r²SCAN+rVV10 is typically 20 to 30% too narrow, by our tests."], "values": {"filled_shells": {"P 3p": {"electrons_per_atom": 3.1, "centre_eV": null, "lower_mark_eV": null, "upper_mark_eV": -3.8}, "H 1s": {"electrons_per_atom": 0.9, "centre_eV": -5.88, "lower_mark_eV": -10.1, "upper_mark_eV": -1.3}, "Se 4p": {"electrons_per_atom": 4.7, "centre_eV": -1.65, "lower_mark_eV": -4.8, "upper_mark_eV": -0.4}}, "shares_within_0.3_eV_of_the_valence_band_top_percent": {"Se 4p": 93, "H 1s": 4, "P 3p": 1, "the rest": 2}, "shares_within_0.3_eV_of_the_conduction_band_bottom_percent": {"Se 4p": 42, "P 3p": 14, "H 1s": 6, "the rest": 37}, "shares_of_the_highest_filled_state_percent": {"Se 4p": 89, "H 1s": 9, "P 3p": 1, "the rest": 2}, "shares_of_the_lowest_empty_state_percent": {"Se 4p": 40, "P 3p": 14, "H 1s": 7, "the rest": 39}}, "structure": {"cell": {"a": 9.831, "b": 7.527, "c": 6.675, "beta": 105.79}, "sites": [["Na", "4g", 0, 0.2231, 0], ["P", "4i", 0.313, 0, 0.2596], ["H", "8j", 0.0997, 0.3545, 0.6517], ["Se", "4i", 0.1272, 0, 0.3711], ["Se", "4i", 0.276, 0, 0.9232]], "relaxed_in": "r²SCAN+rVV10", "starting_structure": "a calculated one, made by putting other elements into a structure from the Materials Project or the Crystallography Open Database and relaxing it with the learned potential PET-OMat"}, "ground_state": {"method": "r²SCAN+rVV10", "program": "our DFT code", "energy_above_hull_meV_per_atom": 6, "magnetic_order": "none"}, "notes_on_the_results": {"notes": ["Part of P 3p lies far down, among the s bands, which pull its lower mark down to −11.5 eV, and can pull its centre too, which comes out at −5.94 eV, so neither is given as a value."]}, "run_times": {"this_property": ["Our DFT code, r²SCAN+rVV10 single point with density of states (12 atoms, 100 k-points, 900-point k-mesh for the density of states): 32 s on 16 vCPUs (Intel Xeon)."]}}